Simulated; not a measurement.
{"material": "amorphous SiO₂/largely crystalline HfO₂ with an oxide layer of 50% Ca and 50% Zr", "family": "dipole layers between amorphous silica and largely crystalline hafnia", "design": {"dopant": "Zr", "codopant": "Ca", "share": 50}, "added_cations_1e14_per_cm2": {"Ca": 3.63, "Zr": 3.63}, "method": "Learned potentials made this structure. NEP89 quenched the two films, and PET-MAD relaxed them, and then, with every mass set to 25 u, melted the middle of the stack at 5000 K, held it at 3200 K for 4.5 ps, cooled it to 1400 K in 9 ps and then to 100 K, and relaxed it. r²SCAN at 500 eV (PAW, Γ point, dipole correction) then relaxed it for up to 12 steps, towards 0.12 eV/Å. Atoms tagged 0 stayed where the potentials put them, and those tagged 2 moved as one body. The undoped stacks' and crystalline oxides' values were calculated beforehand in the DFT code, with the same PAW files. A threshold shift is the vacuum step of a blank, which is the same stack with a layer of HfO₂, less this stack's.", "check_against_measurements": "This method missed its check: for six elements, differences between mean shifts were 0.32 V off, where 0.25 was allowed and predicting no change gives 0.44. That supports a large change's direction, and not its size. The other quantities are unchecked. No measured shift was compared for Ca. No measured shift was compared for Zr.", "limits": "There is no silicon channel, gate metal or fixed charge, and the layer was put at the interface by hand. The potentials have no explicit long-range electrostatics. PET-MAD's energies favour large dipoles more than r²SCAN's do, so it probably exaggerates differences between layers. The slab's free faces can set its gap. The melt's height is fixed by an assumed volume for each oxide, which the added thickness mostly repeats.", "note": "This is one small glass. Its step scatters from glass to glass by 0.6 to 1.2 V, depending on the layer, so only the mean of many is a prediction. A state's shares are as the DFT code divides it among the atoms, and another division would give other shares.", "zero_of_the_shifts": "The blank only adds HfO₂ to HfO₂, which should shift nothing, yet its vacuum step lies 0.26 ± 0.05 V from that of the stack with no layer, for an unknown cause. So the zero of these shifts is unsure by about that much, and those from the blank were mostly more negative than the measured ones.", "threshold_shift_of_all_cells_V": {"mean": -0.482, "standard_error": 0.075, "cells": 127, "mean_from_the_stack_with_no_layer": -0.213}, "r2SCAN": {"vacuum_step_hafnia_less_silica_eV": 0.173, "slab_gap_eV": 3.862, "highest_filled_state_shares": {"O": 0.96, "Si": 0.0, "Hf": 0.04, "Ca": 0.0, "Zr": 0.0}, "lowest_empty_state_shares": {"O": 0.58, "Si": 0.16, "Hf": 0.04, "Ca": 0.04, "Zr": 0.17}, "threshold_shift_V": -1.089, "largest_force_left_eV_per_angstrom": 0.538, "dopants": {"Ca": {"effective_coordination_number": 5.3, "oxygen_bond_angstrom": 2.38, "share_of_its_oxygens_on_Si": 0.59, "share_of_its_oxygens_on_Hf": 0.32}, "Zr": {"effective_coordination_number": 5.33, "oxygen_bond_angstrom": 2.076, "share_of_its_oxygens_on_Si": 0.4, "share_of_its_oxygens_on_Hf": 0.6}}, "Si_O_Si_bridges": 42, "oxygens_on_one_Si": 13, "O_O_bonds": 0}, "structure_from_the_learned_potentials": {"cell_angstrom": [10.5, 10.5, 30.0], "elements": "O O O O O O O O O O Si O O Si O Si O Si Si Si O O Si O Si Si O O O O O O O O O Si Si Si Si O O O O Si Si Si Si O O O O O O Si O Si Si Si O Si Si O O O Si O O O O O O O O O Hf O O Hf O O O O Hf Hf O Hf Hf O O O O O O O Hf Hf Hf O O O Hf O O O O Hf O O O O O Hf Hf O O O O Hf O O O Hf Hf O O Hf Hf O O O Hf O Hf O O Hf Hf O Hf O Hf O O O O O O Ca Ca O Zr O Zr Ca O Zr O O O Zr O O O Ca", "tags": "11111101011001100110110011000111111010000000110010101101010001010100000021221212222211112112111112211221111222121222221121212211222221111121221111111111111111111111", "positions_angstrom": [[0.865, 2.655, 11.923], [1.945, 5.039, 12.288], [9.219, 9.864, 11.177], [1.122, 0.504, 10.626], [9.948, 4.853, 11.481], [0.081, 4.043, 13.971], [4.453, 9.65, 7.236], [4.689, 10.333, 18.299], [8.537, 1.467, 6.787], [8.73, 7.128, 10.997], [3.379, 4.606, 11.541], [7.376, 3.233, 5.474], [0.946, 4.693, 7.476], [4.602, 0.969, 12.189], [5.609, 0.168, 11.073], [6.876, 3.673, 9.398], [5.668, 2.308, 6.999], [4.341, 9.192, 14.189], [1.942, 2.069, 10.823], [7.638, 4.477, 6.515], [7.537, 4.696, 10.477], [6.991, 2.107, 9.915], [7.037, 1.801, 6.26], [3.736, 7.984, 9.295], [6.478, 3.251, 16.401], [10.316, 10.279, 10.002], [4.227, 7.091, 6.888], [0.634, 2.072, 7.068], [2.06, 8.692, 7.369], [2.986, 8.756, 13.482], [5.476, 2.283, 12.471], [3.673, 5.744, 10.428], [2.523, 7.874, 20.423], [10.409, 2.784, 16.56], [10.351, 8.299, 12.918], [10.15, 5.696, 7.5], [9.077, 8.368, 12.0], [1.544, 3.213, 7.805], [5.978, 0.838, 9.646], [6.539, 0.26, 5.882], [0.088, 8.867, 9.202], [5.784, 6.479, 8.865], [7.687, 3.846, 8.013], [4.573, 2.698, 8.125], [6.38, 7.401, 12.739], [4.714, 6.904, 10.021], [0.469, 8.68, 7.62], [9.09, 5.178, 6.375], [5.518, 7.428, 11.333], [5.279, 3.87, 9.04], [4.176, 9.454, 15.773], [10.352, 9.984, 6.844], [3.036, 0.976, 11.856], [4.891, 9.099, 17.2], [9.738, 0.863, 8.974], [0.543, 4.16, 12.443], [5.798, 6.813, 7.258], [8.946, 5.609, 10.492], [4.536, 1.378, 9.081], [9.944, 0.983, 7.374], [3.575, 8.362, 7.706], [6.933, 5.944, 13.107], [6.461, 5.6, 6.428], [4.459, 4.843, 12.712], [6.073, 9.755, 7.099], [4.975, 0.029, 13.494], [9.519, 5.755, 8.993], [6.605, 8.215, 6.947], [3.15, 3.108, 7.464], [6.627, 10.364, 8.515], [1.504, 2.949, 9.393], [10.481, 7.232, 7.103], [4.651, 1.345, 22.708], [4.274, 7.746, 17.835], [1.148, 8.066, 24.098], [1.146, 9.32, 22.515], [9.854, 8.188, 19.988], [6.397, 5.482, 22.998], [2.587, 1.906, 17.275], [1.151, 6.595, 22.71], [6.397, 4.107, 24.468], [8.145, 9.322, 22.515], [9.898, 5.484, 22.998], [4.65, 2.815, 24.1], [6.456, 9.024, 16.824], [1.177, 4.038, 20.438], [1.146, 0.795, 16.42], [4.511, 5.257, 18.866], [8.148, 6.598, 22.708], [8.082, 10.149, 18.644], [9.799, 0.382, 17.112], [1.151, 4.069, 22.518], [6.656, 0.127, 20.741], [2.729, 0.108, 20.819], [2.992, 6.678, 19.011], [1.212, 9.312, 20.401], [0.715, 7.66, 16.201], [2.9, 1.667, 24.525], [2.898, 4.108, 24.476], [10.431, 2.987, 19.236], [9.736, 1.07, 19.042], [9.893, 1.669, 24.525], [2.9, 6.919, 24.526], [6.223, 5.033, 20.787], [0.699, 1.259, 14.536], [6.496, 5.902, 19.069], [5.034, 2.221, 19.576], [6.398, 9.359, 24.473], [8.148, 1.35, 22.699], [4.648, 6.597, 22.706], [6.825, 7.712, 19.733], [9.896, 0.232, 22.999], [4.48, 3.959, 20.463], [6.397, 6.916, 24.525], [9.898, 6.918, 24.524], [4.654, 9.322, 22.513], [4.645, 4.07, 22.517], [2.898, 0.233, 22.998], [9.265, 8.124, 16.118], [6.137, 1.788, 16.953], [1.147, 1.345, 22.715], [6.448, 1.015, 18.858], [4.65, 8.066, 24.098], [6.734, 4.393, 17.555], [2.898, 9.36, 24.467], [8.148, 2.816, 24.094], [8.956, 3.907, 17.698], [2.722, 2.772, 20.213], [8.148, 4.074, 22.512], [6.403, 1.666, 24.522], [8.147, 8.067, 24.099], [9.896, 4.11, 24.469], [6.4, 0.23, 22.997], [2.918, 5.262, 20.889], [1.235, 7.656, 18.126], [10.234, 6.422, 19.07], [7.989, 9.102, 20.428], [1.411, 9.432, 15.789], [1.148, 2.818, 24.102], [8.451, 5.474, 19.007], [2.899, 5.48, 23.002], [9.893, 9.36, 24.47], [9.864, 0.111, 20.8], [8.4, 0.472, 14.732], [8.02, 2.832, 13.24], [1.544, 5.211, 18.776], [5.345, 7.897, 13.925], [7.412, 0.64, 12.738], [1.269, 10.091, 13.06], [7.569, 8.567, 12.711], [6.323, 3.988, 13.284], [1.926, 6.277, 15.507], [9.488, 2.404, 14.663], [1.526, 4.3, 16.502], [8.08, 2.266, 18.793], [8.271, 9.754, 16.345], [5.636, 3.77, 15.131], [10.111, 5.52, 17.138], [10.307, 5.478, 20.824], [3.163, 1.146, 19.095], [1.217, 0.19, 18.767], [3.26, 3.144, 10.96], [8.07, 3.267, 15.93], [3.096, 6.534, 13.718]]}, "structure_after_r2SCAN": {"cell_angstrom": [10.5, 10.5, 30.0], "elements": "O O O O O O O O O O Si O O Si O Si O Si Si Si O O Si O Si Si O O O O O O O O O Si Si Si Si O O O O Si Si Si Si O O O O O O Si O Si Si Si O Si Si O O O Si O O O O O O O O O Hf O O Hf O O O O Hf Hf O Hf Hf O O O O O O O Hf Hf Hf O O O Hf O O O O Hf O O O O O Hf Hf O O O O Hf O O O Hf Hf O O Hf Hf O O O Hf O Hf O O Hf Hf O Hf O Hf O O O O O O Ca Ca O Zr O Zr Ca O Zr O O O Zr O O O Ca", "tags": "11111101011001100110110011000111111010000000110010101101010001010100000021221212222211112112111112211221111222121222221121212211222221111121221111111111111111111111", "positions_angstrom": [[0.923, 2.652, 11.913], [2.09, 4.961, 12.333], [9.429, 9.816, 11.291], [1.197, 0.51, 10.55], [10.079, 4.862, 11.437], [0.072, 4.095, 13.947], [4.453, 9.65, 7.236], [4.442, 10.85, 17.98], [8.537, 1.467, 6.787], [8.822, 7.117, 11.047], [3.435, 4.602, 11.417], [7.376, 3.233, 5.474], [0.946, 4.693, 7.476], [4.611, 0.998, 12.221], [5.614, 0.201, 11.076], [6.876, 3.673, 9.398], [5.668, 2.308, 6.999], [4.214, 9.152, 14.09], [1.99, 2.069, 10.811], [7.638, 4.477, 6.515], [7.581, 4.687, 10.478], [7.0, 2.104, 9.918], [7.037, 1.801, 6.26], [3.736, 7.984, 9.295], [5.997, 3.887, 16.113], [10.374, 10.283, 9.992], [4.227, 7.091, 6.888], [0.634, 2.072, 7.068], [2.06, 8.692, 7.369], [2.965, 8.562, 13.325], [5.526, 2.272, 12.574], [3.59, 5.741, 10.283], [2.147, 8.55, 19.872], [9.837, 3.19, 16.516], [10.159, 8.184, 13.224], [10.15, 5.696, 7.5], [9.053, 8.339, 12.093], [1.544, 3.213, 7.805], [5.978, 0.838, 9.646], [6.539, 0.26, 5.882], [0.088, 8.867, 9.202], [5.784, 6.479, 8.865], [7.687, 3.846, 8.013], [4.573, 2.698, 8.125], [6.341, 7.472, 12.708], [4.684, 6.888, 10.007], [0.469, 8.68, 7.62], [9.09, 5.178, 6.375], [5.465, 7.443, 11.32], [5.279, 3.87, 9.04], [3.865, 9.556, 15.637], [10.352, 9.984, 6.844], [3.048, 1.004, 11.859], [4.724, 9.534, 17.031], [9.738, 0.863, 8.974], [0.631, 4.154, 12.448], [5.798, 6.813, 7.258], [9.005, 5.593, 10.511], [4.536, 1.378, 9.081], [9.944, 0.983, 7.374], [3.575, 8.362, 7.706], [7.001, 6.059, 13.066], [6.461, 5.6, 6.428], [4.684, 4.873, 12.37], [6.073, 9.755, 7.099], [4.888, -0.02, 13.456], [9.519, 5.755, 8.993], [6.605, 8.215, 6.947], [3.15, 3.108, 7.464], [6.627, 10.364, 8.515], [1.504, 2.949, 9.393], [10.481, 7.232, 7.103], [4.376, 2.108, 22.316], [4.34, 8.147, 17.781], [0.874, 8.829, 23.706], [0.871, 10.083, 22.122], [9.647, 8.905, 19.485], [6.122, 6.245, 22.605], [2.32, 2.205, 16.798], [0.876, 7.358, 22.318], [6.122, 4.87, 24.076], [7.87, 10.085, 22.123], [9.623, 6.246, 22.605], [4.375, 3.578, 23.707], [6.241, 9.502, 16.528], [0.812, 4.736, 20.069], [1.118, 0.694, 16.154], [4.171, 5.75, 18.417], [7.873, 7.361, 22.315], [7.84, 10.836, 18.219], [9.697, 0.76, 16.68], [0.877, 4.832, 22.126], [6.425, 0.81, 20.365], [2.448, 0.842, 20.445], [2.644, 7.188, 18.604], [0.915, 10.018, 20.062], [0.42, 7.65, 15.585], [2.625, 2.43, 24.133], [2.623, 4.871, 24.084], [10.052, 3.644, 19.004], [9.487, 1.795, 18.478], [9.619, 2.432, 24.133], [2.625, 7.682, 24.133], [5.89, 5.826, 20.354], [0.549, 1.435, 14.433], [6.096, 6.705, 18.642], [4.76, 2.815, 19.314], [6.123, 10.122, 24.081], [7.874, 2.113, 22.307], [4.374, 7.36, 22.314], [6.662, 8.432, 19.409], [9.621, 0.995, 22.606], [4.187, 4.619, 20.067], [6.122, 7.679, 24.132], [9.623, 7.681, 24.131], [4.38, 10.084, 22.12], [4.371, 4.833, 22.124], [2.623, 0.996, 22.605], [9.074, 8.364, 16.317], [5.61, 2.464, 16.693], [0.872, 2.108, 22.322], [6.152, 1.651, 18.522], [4.375, 8.829, 23.705], [6.373, 5.064, 17.174], [2.624, 10.122, 24.074], [7.873, 3.579, 23.702], [8.489, 4.59, 17.28], [2.401, 3.516, 19.623], [7.874, 4.837, 22.12], [6.128, 2.428, 24.13], [7.873, 8.83, 23.706], [9.622, 4.873, 24.077], [6.126, 0.993, 22.605], [2.627, 5.974, 20.476], [1.052, 8.057, 17.478], [9.902, 7.13, 18.539], [7.814, 9.83, 20.062], [1.167, 9.469, 15.209], [0.873, 3.581, 23.71], [8.087, 6.26, 18.447], [2.624, 6.243, 22.61], [9.618, 10.123, 24.078], [9.604, 0.854, 20.335], [8.234, 0.664, 14.527], [8.099, 2.952, 13.006], [1.165, 5.782, 18.386], [5.339, 7.919, 13.945], [7.481, 0.825, 12.5], [1.246, 10.037, 12.99], [7.51, 8.651, 12.609], [6.417, 4.106, 13.228], [1.834, 6.316, 15.301], [9.313, 2.512, 14.64], [1.229, 4.438, 16.337], [7.742, 2.911, 18.355], [8.127, 10.026, 16.201], [5.145, 4.403, 14.848], [9.865, 5.936, 16.608], [9.995, 6.254, 20.355], [2.913, 1.799, 18.725], [1.01, 0.73, 18.376], [3.321, 3.122, 10.878], [7.548, 3.785, 15.434], [3.457, 6.263, 13.922]]}, "run_times": ["melt and quench of 2 cells with the learned potential PET-MAD, 64 runs (164 atoms): 1,963 to 5,732 s each on 4 vCPUs (AMD EPYC, Intel Xeon).", "r²SCAN relaxation, 127 runs (164 atoms): 104 to 916 s each on 16 vCPUs (AMD EPYC, Intel Xeon).", "HSE06 single point, 4 runs (164 atoms): 477 to 692 s each on 16 vCPUs (AMD EPYC, Intel Xeon)."]}